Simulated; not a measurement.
{"formula": "RbLaF4", "space_group": "Pnma", "property": "lattice thermal conductivity", "of": {"temperature_K": 600}, "method": {"name": "the phonons' Boltzmann equation with three-phonon, four-phonon and isotope scattering, and wave-like tunnelling between branches, on forces from r²SCAN", "program": "The DFT code, phono3py 4.13 and FourPhonon 1.3, with our own scripts for the force constants", "known_error": "In our tests near 300 K, some in PBEsol, crystals that were too anharmonic for this method or had imaginary modes came out at 0.3 to 4 times the measured value."}, "notes": ["An element's sites are numbered in the order in which the structure lists them.", "Wavevectors q are in the reciprocal axes of the conventional cell.", "The remaining notes are on the crystal's structure and ground state.", "The gap of a halide in r²SCAN is typically 25 to 35% too narrow, by our tests."], "caution": "Some of these results are doubtful; see the notes after them.", "values": {"conductivity_W_per_m_K": null}, "structure": {"cell": {"a": 6.466, "b": 3.858, "c": 16.136}, "sites": [["Rb", "4c", 0.2237, 0.25, 0.2009], ["La", "4c", 0.2519, 0.25, 0.9413], ["F", "4c", 0.0957, 0.25, 0.8108], ["F", "4c", 0.1085, 0.25, 0.3692], ["F", "4c", 0.1344, 0.25, 0.5375], ["F", "4c", 0.4997, 0.25, 0.4436]], "relaxed_in": "r²SCAN", "starting_structure": "a measured one from the Crystallography Open Database"}, "ground_state": {"method": "r²SCAN", "program": "dft", "energy_above_hull_meV_per_atom": 0, "magnetic_order": "none"}, "notes_on_the_results": {"notes": ["The conductivity isn't settled, since at 600 K the calculated widths of its phonons are on average 8.8% of their frequencies, and we trust this perturbation theory only up to 8%. The fitted force constants give no imaginary phonon.", "The solution itself came to 1.21 W/(m K), as a mean over directions. That and the figures below may be far off, and count as no values. In our tests, crystals that were too anharmonic mostly came out at 0.4 to 0.9 times their measured conductivities, but CuI at 4 times. The force constants were fitted to the forces in 58 randomly displaced supercells, with Born charges found by perturbation theory with r²SCAN.", "By direction, the solution came to 1.19 W/(m K) along a, 1.54 along b and 0.91 along c.", "The heat capacity is 2.41 MJ/(m³ K). In displacements as large as classical thermal motion's, the cubic forces are 28% of the harmonic ones. The strongest bonds set that figure, which says little of a loosely held atom. Over all the modes, most of which carry little heat, the phonons' widths are on average 8.8% of their frequencies. Four-phonon collisions make 13% of the scattering of those that carry the heat.", "Half of the heat is carried by phonons below 43 cm⁻¹, and nine tenths below 135, in a spectrum that reaches 409. Half is carried by free paths of over 6.6 nm, in modes that hold 0.92% of the heat capacity. Half is carried by phonons that are faster than 2.1 km/s, and half by those that live longer than 2.8 ps. These medians follow whichever modes still carry the heat, so more scattering can raise them.", "By frequency, in steps of 25 cm⁻¹ from zero, the shares of the heat are 21, 35, 17, 9, 7, 3, 1, 1, 1 and 1%, with 5% above 250. By branch, counted from the lowest at each wavevector, the first 6 carry 19, 18, 16, 6, 8 and 2%, and the other 66 together 31%.", "These are the 8 modes with the largest shares of the heat on this mesh of 273 wavevectors, each with its number of equivalent wavevectors, its frequency, speed and lifetime, and their joint share: branch 3 at q = (1/7, 0, 0), ×2, 33 cm⁻¹, 4.3 km/s, 11 ps, 4.0%; branch 3 at q = (0, 1/13, 0), ×2, 32 cm⁻¹, 4.4 km/s, 9.6 ps, 3.0%; branch 3 at q = (0, 0, 1/3), ×2, 26 cm⁻¹, 3.6 km/s, 12 ps, 2.9%; branch 5 at q = (1/7, 0, 1/3), ×4, 43 cm⁻¹, 4.0 km/s, 4.8 ps, 2.4%; branch 2 at q = (0, 1/13, 1/3), ×4, 24 cm⁻¹, 2.4 km/s, 14 ps, 2.4%; branch 2 at q = (1/7, 1/13, 0), ×4, 25 cm⁻¹, 2.4 km/s, 13 ps, 2.2%; branch 2 at q = (1/7, 1/13, 1/3), ×8, 30 cm⁻¹, 2.3 km/s, 7.6 ps, 2.1%; branch 5 at q = (0, 1/13, 1/3), ×4, 39 cm⁻¹, 3.8 km/s, 4.7 ps, 2.0%. The modes nearest Γ also stand for the longer waves that the mesh misses, so their shares, and those of the lowest frequencies, depend on the mesh.", "It would be 10% higher without four-phonon scattering, the same with one isotope of each element, and the same by relaxation times, which treat every collision as resisting the flow. Tunnelling between modes gives 34% of it, or 0.41 W/(m K), which is left out of the shares of the heat above. Our own correction for the longest sound waves, which phono3py's mesh samples poorly, gives 10% of the conductivity. In grains of 100 nm, whose walls scatter every phonon, it is 1.10 W/(m K), or 91% as much. That includes 0.41 W/(m K) of tunnelling, which was calculated again with the walls' scattering added to the modes' widths. Of the heat in those grains, tunnelling aside, half is carried below 50 cm⁻¹ and nine tenths below 143, and the lowest three branches carry 47%. With tunnelling, the conductivity within such a grain is 1.07 W/(m K) along a, 1.43 along b and 0.81 along c. Tunnelling isn't calculated again for the mean values without four-phonon scattering and with one isotope of each element, but is held at 0.41 W/(m K).", "By the fitted force constants, the lowest optical mode at Γ is 35 cm⁻¹, moving the atoms mostly along b, with 70% of its kinetic energy on La and 30% on F (11% on F3); and the lowest mode of the waves that double the cell, at q = (0, 0, 1/2), is 21 cm⁻¹, moving the atoms mostly along b, with 49% of its kinetic energy on La, 26% on Rb and 25% on F. Under 40 cm⁻¹ the fit can be off by tens of cm⁻¹, and can hide a weak instability. A mode can be low because its atoms are heavy, so these shares needn't show which atom is held most loosely.", "At 600 K its phonons are strongly damped. Heat then also shifts their frequencies, which is left out, and can change the value by a third or more.", "A separate calculation of its harmonic spectrum, by frozen waves, found no imaginary mode at its own wavevectors."]}, "run_times": {"this_property": ["Drawing of randomly displaced supercells: 3 s on 4 vCPUs (AMD EPYC).", "r²SCAN single point, 62 runs: from 9 s (72 atoms, 4 k-points) to 26 s (120 atoms, 4 k-points) on 16 vCPUs (AMD EPYC), summing to 15 min.", "r²SCAN DFPT permittivity and Born charges with their ground state (24 atoms, 24 k-points, further k-points of its own for the field's response): 17 s on 16 vCPUs (AMD EPYC).", "phono3py and FourPhonon, phonon Boltzmann transport with three-phonon scattering and randomly sampled four-phonon processes, after a fit of force constants to given forces (24 atoms, 273 three-phonon q-points): 5.6 min on 16 vCPUs (AMD EPYC).", "Together these used 5.5 vCPU-hours."]}}